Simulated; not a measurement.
{"series": "Core levels after adsorption of ammonia and the methylamines on amorphous SiO₂ with 4.1 OH per nm²", "what_changes": "the number of methyl groups", "about": "These values are gathered from the members' own records, and the series may have further members that aren't given here. A pair of members is compared in the methods that have both. The methods disagree on it if two put it in opposite orders, each by more than any stated margin, and it's otherwise too close to tell if one is within that margin. Signs are counted likewise. A percentage is null where the mean size is within the margin. Agreement between methods doesn't show that they're right.", "quantities": [{"quantity": "N 1s binding energy from the clean face's vacuum level, in eV", "methods_and_checks": ["Plane-wave PAW DFT in VASP 6.6.1, as the difference of total energies with and without a core hole, corrected on a surface for the hole's periodic images. Each functional takes the same structure, which r²SCAN+rVV10 in our DFT code relaxed, mostly from a learned potential's proposal. Each element's binding energies are tied to one measured line, so the functionals' agreement on their size shows little, and it's their changes between members that test them. The runs have a frozen core, and on our test molecules r²SCAN's 2p shifts of Al, Si, P and S were on average 6 to 7% larger than all-electron PySCF's, by up to 0.6 eV, and some metals' were off by as large a share or more. A small shift whose initial- and final-state parts nearly cancel can be off by a larger one. A member with unlike atoms of an element gives the sort that its note names. Unless the quantity names an element, that atom can be of another element from one member to the next, as the one that binds comes first. Outside metals each face has its own zero, its vacuum level, so a change of binding energy between faces includes that of their potentials, and spectra wouldn't show it as it stands. Members can differ in their site and coverage, and their own records have the known errors."], "members": [{"member": "NH3", "note": "1s of N in NH3 (which has no bond to the surface), bonded to 3 H; its sort is unchecked against measurements", "r²SCAN": 405.66, "HSE06": 405.67, "PBEsol": 405.59}, {"member": "MeNH2", "note": "1s of N in MeNH2 (which has no bond to the surface), bonded to 2 H and C; its sort is unchecked against measurements", "r²SCAN": 405.46, "HSE06": 405.47, "PBEsol": 405.45}, {"member": "HNMe2", "note": "1s of N in HNMe2 (which has no bond to the surface), bonded to H and 2 C; its sort is unchecked against measurements", "r²SCAN": 405.87, "HSE06": 405.92, "PBEsol": 405.94}, {"member": "NMe3", "note": "1s of N in NMe3 (which has no bond to the surface), bonded to 3 C; its sort is unchecked against measurements", "r²SCAN": 405.9, "HSE06": 405.96, "PBEsol": 406.04}], "agreement": {"margin": 0.1, "all methods": {"on_each_member's_sign": {"agree": 4, "disagree": 0}, "on_each_pair's_order": {"agree": 5, "disagree": 0, "too_close_to_tell": 1}}, "HSE06 against r²SCAN": {"on_each_member's_sign": {"agree": 4, "disagree": 0}, "on_each_pair's_order": {"agree": 5, "disagree": 0, "too_close_to_tell": 1}, "mean_difference": 0.0325, "mean_absolute_difference_as_percent_of_the_mean_size": 0.0, "mean_absolute_difference_in_changes_between_members_as_percent_of_their_mean_size": 12.4}, "PBEsol against r²SCAN": {"on_each_member's_sign": {"agree": 4, "disagree": 0}, "on_each_pair's_order": {"agree": 5, "disagree": 0, "too_close_to_tell": 1}, "mean_difference": 0.0325, "mean_absolute_difference_as_percent_of_the_mean_size": 0.0, "mean_absolute_difference_in_changes_between_members_as_percent_of_their_mean_size": 46.4}}}, {"quantity": "shift of the named atom's line from the free molecule's, in eV", "methods_and_checks": ["Plane-wave PAW DFT in VASP 6.6.1, as the difference of total energies with and without a core hole, corrected on a surface for the hole's periodic images. Each functional takes the same structure, which r²SCAN+rVV10 in our DFT code relaxed, mostly from a learned potential's proposal. Each element's binding energies are tied to one measured line, so the functionals' agreement on their size shows little, and it's their changes between members that test them. The runs have a frozen core, and on our test molecules r²SCAN's 2p shifts of Al, Si, P and S were on average 6 to 7% larger than all-electron PySCF's, by up to 0.6 eV, and some metals' were off by as large a share or more. A small shift whose initial- and final-state parts nearly cancel can be off by a larger one. A member with unlike atoms of an element gives the sort that its note names. Unless the quantity names an element, that atom can be of another element from one member to the next, as the one that binds comes first. Outside metals each face has its own zero, its vacuum level, so a change of binding energy between faces includes that of their potentials, and spectra wouldn't show it as it stands. Members can differ in their site and coverage, and their own records have the known errors."], "members": [{"member": "NH3", "note": "1s of N in NH3 (which has no bond to the surface), bonded to 3 H; counted from free NH3's N bonded to 3 H; its sort is unchecked against measurements", "r²SCAN": 0.14, "HSE06": 0.15, "PBEsol": 0.07}, {"member": "MeNH2", "note": "1s of N in MeNH2 (which has no bond to the surface), bonded to 2 H and C; counted from free MeNH2's N bonded to 2 H and C; its sort is unchecked against measurements", "r²SCAN": 0.36, "HSE06": 0.36, "PBEsol": 0.3}, {"member": "HNMe2", "note": "1s of N in HNMe2 (which has no bond to the surface), bonded to H and 2 C; counted from free HNMe2's N bonded to H and 2 C; its sort is unchecked against measurements", "r²SCAN": 1.01, "HSE06": 1.04, "PBEsol": 0.98}, {"member": "NMe3", "note": "1s of N in NMe3 (which has no bond to the surface), bonded to 3 C; counted from free NMe3's N bonded to 3 C; its sort is unchecked against measurements", "r²SCAN": 1.15, "HSE06": 1.18, "PBEsol": 1.13}], "agreement": {"margin": 0.1, "all methods": {"on_each_member's_sign": {"agree": 3, "disagree": 0, "too_close_to_tell": 1}, "on_each_pair's_order": {"agree": 6, "disagree": 0}}, "HSE06 against r²SCAN": {"on_each_member's_sign": {"agree": 4, "disagree": 0}, "on_each_pair's_order": {"agree": 6, "disagree": 0}, "mean_difference": 0.0175, "mean_absolute_difference_as_percent_of_the_mean_size": 2.6, "mean_absolute_difference_in_changes_between_members_as_percent_of_their_mean_size": 3.0}, "PBEsol against r²SCAN": {"on_each_member's_sign": {"agree": 3, "disagree": 0, "too_close_to_tell": 1}, "on_each_pair's_order": {"agree": 6, "disagree": 0}, "mean_difference": -0.045, "mean_absolute_difference_as_percent_of_the_mean_size": 6.8, "mean_absolute_difference_in_changes_between_members_as_percent_of_their_mean_size": 4.9}}}, {"quantity": "C 1s binding energy from the clean face's vacuum level, in eV", "methods_and_checks": ["Plane-wave PAW DFT in VASP 6.6.1, as the difference of total energies with and without a core hole, corrected on a surface for the hole's periodic images. Each functional takes the same structure, which r²SCAN+rVV10 in our DFT code relaxed, mostly from a learned potential's proposal. Each element's binding energies are tied to one measured line, so the functionals' agreement on their size shows little, and it's their changes between members that test them. The runs have a frozen core, and on our test molecules r²SCAN's 2p shifts of Al, Si, P and S were on average 6 to 7% larger than all-electron PySCF's, by up to 0.6 eV, and some metals' were off by as large a share or more. A small shift whose initial- and final-state parts nearly cancel can be off by a larger one. A member with unlike atoms of an element gives the sort that its note names. Unless the quantity names an element, that atom can be of another element from one member to the next, as the one that binds comes first. Outside metals each face has its own zero, its vacuum level, so a change of binding energy between faces includes that of their potentials, and spectra wouldn't show it as it stands. Members can differ in their site and coverage, and their own records have the known errors."], "members": [{"member": "MeNH2", "note": "1s of C in MeNH2 (which has no bond to the surface), bonded to 3 H and N; its sort is unchecked against measurements", "r²SCAN": 291.74, "HSE06": 291.76, "PBEsol": 291.69}, {"member": "HNMe2", "note": "1s of C in HNMe2 (which has no bond to the surface), bonded to 3 H and N; its sort is unchecked against measurements", "r²SCAN": 291.45, "HSE06": 291.47, "PBEsol": 291.39}, {"member": "NMe3", "note": "1s of C in NMe3 (which has no bond to the surface), bonded to 3 H and N; its sort is unchecked against measurements", "r²SCAN": 291.85, "HSE06": 291.87, "PBEsol": 291.81}], "agreement": {"margin": 0.1, "all methods": {"on_each_member's_sign": {"agree": 3, "disagree": 0}, "on_each_pair's_order": {"agree": 3, "disagree": 0}}, "HSE06 against r²SCAN": {"on_each_member's_sign": {"agree": 3, "disagree": 0}, "on_each_pair's_order": {"agree": 3, "disagree": 0}, "mean_difference": 0.02, "mean_absolute_difference_as_percent_of_the_mean_size": 0.0, "mean_absolute_difference_in_changes_between_members_as_percent_of_their_mean_size": 0.0}, "PBEsol against r²SCAN": {"on_each_member's_sign": {"agree": 3, "disagree": 0}, "on_each_pair's_order": {"agree": 3, "disagree": 0}, "mean_difference": -0.05, "mean_absolute_difference_as_percent_of_the_mean_size": 0.0, "mean_absolute_difference_in_changes_between_members_as_percent_of_their_mean_size": 5.0}}}]}